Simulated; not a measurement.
{"formula": "C2H4N2O4", "space_group": "P-1", "property": "relaxed structure and formation energy", "method": {"name": "r²SCAN+rVV10", "program": "dft", "known_error": "On molecular and organic crystals with hydrogen in our tests, none with a Hubbard U, it put 14 formation energies 0.1 eV per atom below their measured enthalpies, and made volumes 5% too small, on average. Its competing phases and elements may have used any of our builds. Put on one zero, their energies agreed within 0.13 meV per atom in nine of ten, but about one magnetic run in fifty ended in another state."}, "notes": ["DFT took every step of the relaxation. No distortion of lower symmetry was looked for, except any that an order of spins or orbitals brings, so the crystal may be unstable against one.", "The hull is built from a list of measured and predicted phases of these elements, in the same method. Most of those were relaxed by a learned potential and then loosely by DFT, which in a few left the potential's cell as it was.", "The formation energy leaves out zero-point energy, which matters with so much hydrogen, and in our tests those of compounds rich in N–H bonds lay 0.06 to 0.19 eV per atom below their measured enthalpies.", "The cohesive energy is relative to free atoms, and not to free molecules.", "An organic compound can lie far above the hull and still keep, since its bonds change only over high barriers.", "The groups are judged by their atoms' distances, and leave out bonds to metals.", "A label such as C1 counts that element's sites, in the structure's order.", "The formation energy is relative to graphite, H₂ molecules, O₂ molecules and N₂ molecules.", "Our list of phases has no other structure of this formula, so none was compared.", "In a crystal of molecules, the gap in r²SCAN+rVV10 was typically 35 to 45% narrower than by G₀W₀ in our tests."], "values": {"formation_energy_eV_per_atom": -0.452, "energy_above_hull_meV_per_atom": 475, "cohesive_energy_eV_per_atom": 4.26, "band_gap_eV": 4.19, "gap_is_direct": false, "least_direct_gap_eV": 4.22, "density_g_per_cm3": 1.79, "volume_Å3_per_atom": 9.3, "magnetic_order": "none", "covalent_groups_of_non_metals_per_formula_unit": {"C2H4N2O4": 1}, "dimensions_of_bonding": 0, "is_polar": false, "nearest_neighbours_Å": {"H–N": 1.02, "C–H": 1.08, "C–O": 1.21, "O–N": 1.21}, "neighbours": {"C1 and C4": "2 O at 1.21 to 1.32 Å and 1 N at 1.39 Å", "C2 and C3": "3 H at 1.08 to 1.09 Å and 1 O at 1.45 Å", "H1 and H8": "1 N at 1.02 Å, facing 1 O at 1.81 to 1.92 Å (N–H···O 160 to 173°)", "H2, H3, H4, H5, H6 and H7": "1 C at 1.08 to 1.09 Å", "O1 and O8": "1 C at 1.21 Å", "O2, O3, O6 and O7": "1 N at 1.21 to 1.22 Å", "O4 and O5": "2 C at 1.32 to 1.45 Å (117 to 118° apart)", "N1 and N4": "1 H at 1.02 Å, 1 N at 1.37 to 1.38 Å and 1 C at 1.39 Å (N–N–C 125 to 126°)", "N2 and N3": "2 O at 1.21 to 1.22 Å (126° apart) and 1 N at 1.37 to 1.38 Å"}, "lowest_mixture_of_other_formulas": [{"formula": "NH4HCO3", "space_group": "Pccn", "share_of_atoms": 0.556, "formation_energy_eV_per_atom": -0.965, "structure_is_from": "the Materials Project"}, {"formula": "C3H3O3N3", "space_group": "C2/c", "share_of_atoms": 0.222, "formation_energy_eV_per_atom": -0.711, "structure_is_from": "the Materials Project"}, {"formula": "CO2", "space_group": "Pa-3", "share_of_atoms": 0.167, "formation_energy_eV_per_atom": -1.384, "structure_is_from": "the Materials Project"}, {"formula": "N2", "space_group": "P4_2/mnm", "share_of_atoms": 0.056, "formation_energy_eV_per_atom": -0.047, "structure_is_from": "the Materials Project"}], "energy_above_that_mixture_meV_per_atom": 475}, "measured": ["The calculation began from the structure of COD 4341217 (doi:10.1021/ic5017033).", "Measured: volume 9.93 Å³/atom (100 K, diffraction)."], "structure": {"cell": {"a": 7.41, "b": 7.492, "c": 8.301, "alpha": 80.45, "beta": 89.43, "gamma": 79.12}, "sites": [["C", "2i", 0.2171, 0.0618, 0.4154], ["C", "2i", 0.263, 0.1325, 0.1324], ["C", "2i", 0.2316, 0.6496, 0.1512], ["C", "2i", 0.282, 0.4968, 0.4247], ["H", "2i", 0.0951, 0.6134, 0.5882], ["H", "2i", 0.1148, 0.1772, 0.1191], ["H", "2i", 0.1476, 0.7788, 0.0943], ["H", "2i", 0.1971, 0.5361, 0.0992], ["H", "2i", 0.3314, 0.2495, 0.1258], ["H", "2i", 0.3157, 0.0489, 0.0409], ["H", "2i", 0.3768, 0.6545, 0.1391], ["H", "2i", 0.3997, 0.83, 0.5436], ["O", "2i", 0.0906, 0.1904, 0.4147], ["O", "2i", 0.1025, 0.055, 0.7351], ["O", "2i", 0.1699, 0.4306, 0.8382], ["O", "2i", 0.1827, 0.6316, 0.3213], ["O", "2i", 0.3106, 0.0139, 0.2883], ["O", "2i", 0.3111, 0.8095, 0.8097], ["O", "2i", 0.388, 0.2661, 0.7186], ["O", "2i", 0.4125, 0.3854, 0.3933], ["N", "2i", 0.2046, 0.5108, 0.5769], ["N", "2i", 0.2293, 0.9358, 0.709], ["N", "2i", 0.2593, 0.3937, 0.7197], ["N", "2i", 0.2925, 0.9364, 0.5519]], "relaxed_in": "r²SCAN+rVV10", "before_relaxation": {"source": "a measured one from the Crystallography Open Database", "space_group": "P-1", "cell": {"a": 7.625, "b": 7.8, "c": 8.354, "alpha": 80.96, "beta": 89.99, "gamma": 76.54}, "sites": [["C", "2i", 0.2122, 0.0615, 0.4182], ["C", "2i", 0.2496, 0.1197, 0.1365], ["C", "2i", 0.2531, 0.624, 0.1588], ["C", "2i", 0.2873, 0.4855, 0.4346], ["H", "2i", 0.11, 0.6019, 0.5784], ["H", "2i", 0.1247, 0.1183, 0.1105], ["H", "2i", 0.1749, 0.7268, 0.0901], ["H", "2i", 0.2451, 0.514, 0.1195], ["H", "2i", 0.2577, 0.2427, 0.1396], ["H", "2i", 0.3283, 0.0714, 0.0534], ["H", "2i", 0.3782, 0.6361, 0.1546], ["H", "2i", 0.3847, 0.8565, 0.5421], ["O", "2i", 0.085, 0.1866, 0.4148], ["O", "2i", 0.1013, 0.0651, 0.7341], ["O", "2i", 0.1624, 0.4474, 0.84], ["O", "2i", 0.1955, 0.6165, 0.325], ["O", "2i", 0.3063, 0.0109, 0.2939], ["O", "2i", 0.3131, 0.8267, 0.8127], ["O", "2i", 0.3782, 0.2695, 0.7329], ["O", "2i", 0.4148, 0.37, 0.4129], ["N", "2i", 0.2025, 0.5098, 0.5803], ["N", "2i", 0.2285, 0.9471, 0.7104], ["N", "2i", 0.2535, 0.3998, 0.7269], ["N", "2i", 0.2899, 0.9416, 0.5552]]}}, "notes_on_the_results": {"notes": ["Its volume ends 6% smaller than in the measured structure from which it began. The calculation leaves out thermal and zero-point expansion.", "The strongest bonds, judged by their lengths, form separate C₂H₄O₄N₂ groups, and the shortest contact between those is H–O at 1.81 Å. Between atoms other than H it is O–O at 2.77 Å.", "Started from a learned potential's guess instead, DFT ends with 48 of the 48 atoms over 0.15 Å from the places that are given, by up to 0.67 Å for H, in a cell that is strained by up to 12%. That is 20 meV higher for all 48 atoms together, though on another k-mesh.", "No moments survive from a start with parallel spins.", "The band gap is indirect, from the zone-boundary point k = (0.5, 0, −0.5) to the zone-boundary point k = (0.5, 0.5, 0.5). The least direct gap lies at a point near k = (0.09, 0.56, 0.41). Here k is in the reciprocal axes of the conventional cell."]}, "run_times": {"relaxation_and_ground_state": ["The learned potential PET-MAD, first guess at the structure, which DFT may not use (48 atoms): 50 s on 4 vCPUs (AMD EPYC).", "r²SCAN+rVV10 single point, 2 runs (48 atoms, 3×3×3 k-mesh, spin-polarised): 10 to 14 s each on 16 vCPUs (AMD EPYC).", "r²SCAN+rVV10 relaxation, 5 runs (48 atoms): from 17 s (96 k-points, 2 steps) to 40 s (3×3×3 k-mesh, 18 steps) on 16 vCPUs (AMD EPYC), summing to 2.1 min.", "r²SCAN+rVV10 single point with band energies, 3 runs (48 atoms, 3×3×3 k-mesh): from 9 s (bands at 15 k-points) to 20 s (bands at 115 k-points) on 16 vCPUs (AMD EPYC), summing to 44 s.", "Together these used 55 vCPU-minutes."]}}